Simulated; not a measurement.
{"formula": "MgTi2Pt2CuZn2", "space_group": "P-4m2", "property": "optical response and colour of a metal", "method": {"name": "r²SCAN", "program": "dft", "known_error": "In our tests on 21 metals, its reflectance near 633 nm missed the measured one by 4 percentage points in the median, but by 19 to 28 in copper, TiN and AuAl₂, and in an earlier test by 38 in VN."}, "notes": ["The spectrum is that of independent particles, without local fields or spin–orbit coupling. The free electrons' damping isn't calculated, but taken as 0.1 eV. The transitions between bands are smeared by 0.1 eV, and their lifetimes, which would smooth peaks and dips, are left out.", "A reflectance is a flat surface's at normal incidence, and the colour is that of its mirror reflection in daylight. They and ε are means over polarisations. The film is free-standing and has that mean ε, and the sunlight is AM1.5G. The sphere is far smaller than the wavelength, and a value for a range is a mean over photon energy.", "The lowest plasmon is taken as the first energy at which ε₁ rises through zero with an ε₂ under 2, or under 5 if that zero is sharp. The strongest peak of energy loss can lie far higher. Over 8 eV ε₁ often grazes zero, so the plasmon can be many eV wide, and another zero could have counted. Its energy hasn't been tested against measurement."], "values": {"unscreened_plasma_energy_of_free_electrons_eV": 2.75, "least_unscreened_plasma_energy_over_polarisations_eV": 2.7, "polarisation_of_plasmon_and_onset": "none, as they are those of the mean ε", "lowest_plasmon_eV": 14.21, "interband_onset_eV": null, "reflectance_percent": {"450 nm": 46, "550 nm": 57, "633 nm": 59, "650 nm": 59}, "permittivity_at_633_nm": {"ε1": 2.6, "ε2": 30}, "interband_ε2": {"0.5 eV": 17, "0.75 eV": 5.9, "1 eV": 16, "1.25 eV": 19, "1.5 eV": 31, "2 eV": 28, "3 eV": 11, "5 eV": 12}, "colour_CIELAB": {"L*": 80, "a*": -3, "b*": 10, "C*": 10}, "sunlight_absorbed_by_an_opaque_piece_percent": 48, "daylight_through_a_10_nm_film_percent": 19, "width_of_hyperbolic_range_eV": 0.0, "absorption_of_a_small_sphere_in_water_um2_per_um3": {"400 to 700 nm": 15, "700 to 1350 nm": 2.7}, "mean_interband_ε2_from_800_to_2500_nm": 17}, "structure": {"cell": {"a": 4.353, "c": 6.201}, "sites": [["Mg", "1a", 0, 0, 0], ["Ti", "2g", 0, 0.5, 0.2651], ["Pt", "1b", 0.5, 0.5, 0], ["Pt", "1d", 0, 0, 0.5], ["Cu", "1c", 0.5, 0.5, 0.5], ["Zn", "2g", 0, 0.5, 0.7426]], "relaxed_in": "r²SCAN", "starting_structure": "a calculated one from the Open Quantum Materials Database"}, "ground_state": {"method": "r²SCAN", "program": "dft", "energy_above_hull_meV_per_atom": 71, "magnetic_order": "none"}, "notes_on_the_results": {"notes": ["The free electrons' plasma energy is 2.75 eV (2.7 across c and 2.9 along c). The mean ε₁ first rises through zero at 0.62 eV, but with an ε₂ of 12 that is too damped to count as a plasmon. The lowest zero that is sharp, or has little loss, is the plasmon at 14.21 eV.", "Up to 8 eV, the mean ε₂ of the transitions between bands has local peaks of 33 at 1.7 eV, 16 at 3.8 eV and 12 at 5.9 eV. It is already over 1 at 0.3 eV, the lowest energy that is looked at, so no onset is given. A clear window, in which it stays under 1 just above the plasmon, is looked for only where the plasmon lies under 5 eV.", "Between 0.5 and 5 eV, a small sphere of it in water absorbs with its most prominent peak at 3.05 eV, where its cross-section for each volume is 25 μm² per μm³ and ε is 1.6 + 10i for the polarisation that absorbs most. By 5 eV that cross-section has risen further, to 46. The sphere's plasmon needs ε₁ near −3.5 and a small ε₂.", "From 2.67 eV to 2.83 eV, ε₁ is negative for one polarisation and positive for another, and that is the widest of several such stretches. But to count as hyperbolic it has to be larger in size than ε₂ in both, and no such range is 0.05 eV wide. Within that stretch it comes nearest at 2.75 eV, where ε is 0.94 + 13i across c and −1.0 + 13i along c."]}, "run_times": {"this_property": ["r²SCAN single point with independent-particle optics (8 atoms, 490 k-points, 245-point k-mesh for the optics, 114 bands, k·p interpolation between the k-points): 57 s on 4 vCPUs (AMD EPYC)."]}}